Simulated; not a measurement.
{"formula": "W5MnIr6", "space_group": "Immm", "property": "electric field gradients and quadrupole couplings", "method": {"name": "r²SCAN", "program": "dft", "known_error": "These runs use the DFT code's usual PAW data, as the ground state did."}, "notes": ["The gradients are for atoms at rest. Vzz is the tensor's principal value of largest size. A coupling is the size of eQVzz/h, for the isotope's tabulated quadrupole moment Q (Stone, IAEA, INDC(NDS)-0833, 2021). A site's number counts its element's sites in the structure's order.", "Spin–orbit coupling is left out, which can move the gradients at and beside W and Ir. In our tests it moved some heavy elements' by next to nothing, and Bi's in Bi₂Se₃ by over half.", "We haven't compared a gradient at W1, W2 and W3 with measurement, so the known error doesn't cover it.", "The gradients are those of the magnetic state, whose order, uneven filling of the orbitals or slight distortion can give a site a gradient or an asymmetry that the structure's symmetry forbids. Where it makes a site's atoms differ, the largest is given. An NQR line leaves out the hyperfine field of that order, which would split it.", "The remaining notes are on the crystal's structure and ground state.", "r²SCAN can give a metal moments that are too large, or that the real one lacks, and can choose the wrong order."], "caution": "Some of these results are doubtful; see the notes after them.", "values": {"sites": {"W1": {"Vzz_1e21_V_per_m2": 5.17, "asymmetry": 0.01}, "W2": {"Vzz_1e21_V_per_m2": 4.1, "asymmetry": 0.03}, "W3": {"Vzz_1e21_V_per_m2": 6.01, "asymmetry": 0.07}, "Mn": {"Vzz_1e21_V_per_m2": -1.34, "asymmetry": 0.61, "isotope": "55Mn", "quadrupole_coupling_size_MHz": 10.7, "highest_NQR_line_MHz": 3.0}, "Ir1": {"Vzz_1e21_V_per_m2": 1.27, "asymmetry": 0.67, "Vzz_axis": "along a", "isotope": "191Ir", "quadrupole_coupling_size_MHz": 25.0, "highest_NQR_line_MHz": 13.4}, "Ir2": {"Vzz_1e21_V_per_m2": 2.75, "asymmetry": 0.75, "Vzz_axis": "along its bonds to Mn and W", "isotope": "191Ir", "quadrupole_coupling_size_MHz": 54.2, "highest_NQR_line_MHz": 29.6}}}, "structure": {"cell": {"a": 3.915, "b": 7.711, "c": 11.713}, "sites": [["W", "2a", 0, 0, 0], ["W", "4i", 0, 0, 0.3301], ["W", "4j", 0.5, 0, 0.1674], ["Mn", "2d", 0.5, 0, 0.5], ["Ir", "4h", 0, 0.2492, 0.5], ["Ir", "8l", 0, 0.2501, 0.1671]], "relaxed_in": "r²SCAN", "starting_structure": "a calculated one from the Alexandria database"}, "ground_state": {"method": "r²SCAN", "program": "dft", "energy_above_hull_meV_per_atom": 49, "magnetic_order": "antiferromagnetic"}, "notes_on_the_results": {"notes": ["At Ir1, a coarser mesh of k-points changes the gradient by 23%.", "At Ir2, a coarser mesh of k-points changes the gradient by 10%.", "By Löwdin's projections in the DFT code, Ir1's d orbitals hold 7.92 electrons, and dxy + dx²−y² − (dxz + dyz)/2 − dz² is −0.03, with z along the axis of Vzz; Ir2's d orbitals hold 7.89 electrons, and dxy + dx²−y² − (dxz + dyz)/2 − dz² is −0.03, with z along the axis of Vzz. These counts move charge from anions to cations, so they compare only between sites with like neighbours, and to about 0.03 electron. A positive imbalance makes Vzz more positive, but uneven p orbitals, which aren't counted, often outweigh it.", "The gradient at Ir1 and Ir2 is less sure than the known error says.", "At W1, W2, W3 and Mn, a coarser mesh of k-points may change the gradient by up to a quarter, or by 0.04 × 10²¹ V/m² where it is small."]}, "run_times": {"this_property": ["r²SCAN single point with electric field gradients (24 atoms, 528 k-points, spin-polarised): 4.4 min on 16 vCPUs (Intel Xeon).", "r²SCAN single point with electric field gradients on a coarser k-mesh as a check (24 atoms, 270 k-points, spin-polarised): 1.7 min on 16 vCPUs (Intel Xeon).", "r²SCAN single point (24 atoms, 270 k-points, spin-polarised): 73 s on 16 vCPUs (AMD EPYC).", "Together these used 1.9 vCPU-hours."]}}